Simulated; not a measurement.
{"formula": "Mg2ZnO3", "space_group": "Cc", "property": "band gap under pressure", "method": {"name": "r²SCAN, from cells of slightly less and more volume with the shape and atoms relaxed, at 0 K", "program": "dft", "known_error": "In our tests of r²SCAN on nine mostly stiff crystals without moments, the gap's dE/d ln V was on average 1.0 eV from the measured one and its dE/dP 7 meV per GPa, though a soft crystal's error per GPa can be many times that."}, "notes": ["The remaining notes are on the crystal's structure and ground state.", "The gap in r²SCAN is typically 20 to 30% too narrow, by our tests."], "caution": "The crystal's structure or ground state is in some doubt; see the notes after the results.", "structure": {"cell": {"a": 5.581, "b": 9.655, "c": 5.591, "beta": 109.63}, "sites": [["Mg", "4a", 0, 0.0829, 0], ["Mg", "4a", 0.0025, 0.251, 0.5004], ["Zn", "4a", 0.0031, 0.416, 0.0025], ["O", "4a", 0.3751, 0.0837, 0.1251], ["O", "4a", 0.3763, 0.2515, 0.6271], ["O", "4a", 0.3798, 0.4159, 0.1264]], "relaxed_in": "r²SCAN", "starting_structure": "a calculated one from the Alexandria database"}, "values": {"gap_slope_with_pressure_meV_per_GPa": 27.0, "gap_slope_with_log_volume_eV": -3.59, "least_direct_gap_slope_with_log_volume_eV": -3.77, "hydrostatic_bulk_modulus_GPa": 133}, "ground_state": {"method": "r²SCAN", "program": "dft", "energy_above_hull_meV_per_atom": 94, "band_gap_eV": 3.02, "magnetic_order": "none"}, "notes_on_the_results": {"notes": ["With 2% less and more volume (steps of 0.02 in ln V), and the shape and atoms relaxed, the pressure changes by +2.77 and −2.55 GPa, which is a bulk modulus of 133 GPa. Each 1% of volume changes a by 0.33%, b by 0.35% and c by 0.32%, and the angles too.", "The r²SCAN gap changes by +72 meV when squeezed and by −72 meV when stretched, so dE/d ln V is −3.59 eV and dE/dP is 27.0 meV per GPa.", "The least direct gap changes by +76 meV when squeezed and by −75 meV when stretched, so its dE/d ln V is −3.77 eV and its dE/dP is 28.4 meV per GPa.", "The remaining notes are on the crystal's structure and ground state.", "Another structure of this formula, one from the Materials Project in space group P-3m1, lies 60 meV per atom below the crystal."]}, "run_times": {"this_property": ["r²SCAN relaxation in a fixed cell, 7 runs (12 atoms, 256 k-points): from 10 s (1 step) to 27 s (4 steps) on 16 vCPUs, summing to 2.3 min.", "r²SCAN single point with band energies, 3 runs (12 atoms, 4×4×4 k-mesh): from 24 s (bands at 80 k-points) to 25 s (bands at 75 k-points) on 4 vCPUs (Intel Xeon), summing to 74 s.", "Together these used 41 vCPU-minutes."]}}